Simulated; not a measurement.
{"formula": "K2NaGaSb2", "space_group": "Ibam", "property": "spin–orbit splittings at the band edges", "method": {"name": "r²SCAN with spin–orbit coupling", "program": "dft", "known_error": "In our tests on 11 semiconductors with no atom heavier than tellurium, r²SCAN's split-off energies were typically 5% under the measured ones (in Carrier and Wei, arXiv:cond-mat/0403409), while its gaps are usually too narrow, and its spin splittings have had only one test against measurement (Sakano et al., arXiv:1205.3005)."}, "notes": ["The bands, and so the gap, were made self-consistent with spin–orbit coupling, with no atom moved.", "The crystal has an inversion, which with time reversal keeps every level twofold, so no band's spins are split.", "Coordinates of k are in the reciprocal axes of the conventional cell.", "The remaining notes are on the crystal's structure and ground state.", "Without spin–orbit coupling, a narrow gap in r²SCAN+rVV10 of a compound of Sb, Te, Hg or Tl can be too wide as well as too narrow.", "With spin–orbit coupling a gap in r²SCAN+rVV10 is usually too narrow, so it needn't be nearer the real one than the gap without."], "caution": "Some of these results are doubtful; see the notes after them.", "structure": {"cell": {"a": 7.013, "b": 15.556, "c": 7.021}, "sites": [["K", "8j", 0.2366, 0.1689, 0], ["Na", "4a", 0, 0, 0.25], ["Ga", "4b", 0.5, 0, 0.25], ["Sb", "8j", 0.2064, 0.4007, 0]], "relaxed_in": "r²SCAN+rVV10", "starting_structure": "a calculated one from the Open Quantum Materials Database"}, "values": {"r²SCAN_gap_without_the_coupling_eV": 0.81, "r²SCAN_gap_with_the_coupling_eV": 0.68, "valence_top_at": "Γ", "conduction_bottom_at": "near k = (0, 0.98, 0.15)", "valence_spin_splitting_meV": 0, "valence_spin_splitting_coefficient_α_eV_Å": 0, "conduction_spin_splitting_meV": 0, "conduction_spin_splitting_coefficient_α_eV_Å": 0}, "ground_state": {"method": "r²SCAN+rVV10", "program": "dft", "energy_above_hull_meV_per_atom": 0, "magnetic_order": "none"}, "notes_on_the_results": {"notes": ["Without the coupling, the valence edge at Γ has three levels within 262 meV. With it, the second pair of levels there lies 172 meV lower than the first, and the third 671 meV lower. The closest fit to one threefold level has a split-off energy of 555 meV. That doesn't count as a value, since without the coupling another level lies only 279 meV beyond them, and may be among those pairs.", "Without the coupling, the conduction edge isn't a threefold level that lies clear of the other bands, so it gets no split-off energy."]}, "run_times": {"this_property": ["r²SCAN single point, 2 runs (12 atoms): 9 s (32 k-points) and 25 s (120 k-points) on 4 vCPUs (Intel Xeon).", "r²SCAN single point with band energies (12 atoms, 64 k-points, bands at 59 k-points): 18 s on 16 vCPUs (Intel Xeon).", "r²SCAN single point with band energies (12 atoms, 64 k-points, bands at 15 k-points): 33 s on 4 vCPUs (Intel Xeon).", "r²SCAN+SOC single point with band energies (12 atoms, 36 k-points, with a search for the band edges over many further k-points): 10 s on 16 vCPUs (AMD EPYC).", "Together these used 12 vCPU-minutes."]}}